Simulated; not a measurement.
{"formula": "Cs3RbCu2P2", "space_group": "Pm", "property": "electric field gradients and quadrupole couplings", "method": {"name": "r²SCAN+rVV10", "program": "dft", "known_error": "In our tests on 74 crystals, 83 quadrupole couplings of various elements lay typically 10% from the measured ones, and within 25% four times in five, though small ones can be far off."}, "notes": ["The gradients are for atoms at rest. Vzz is the tensor's principal value of largest size. A coupling is the size of eQVzz/h, for the isotope's tabulated quadrupole moment Q (Stone, IAEA, INDC(NDS)-0833, 2021). A site's number counts its element's sites in the structure's order."], "caution": "The crystal's structure or ground state is in some doubt; see the notes after the results.", "values": {"sites": {"Cs1": {"Vzz_1e21_V_per_m2": -9.72, "asymmetry": 0.34, "isotope": "133Cs", "quadrupole_coupling_size_MHz": 0.806, "highest_NQR_line_MHz": 0.171}, "Cs2": {"Vzz_1e21_V_per_m2": -4.74, "asymmetry": 0.07, "isotope": "133Cs", "quadrupole_coupling_size_MHz": 0.393, "highest_NQR_line_MHz": 0.084}, "Cs3": {"Vzz_1e21_V_per_m2": -8.45, "asymmetry": 0.19, "isotope": "133Cs", "quadrupole_coupling_size_MHz": 0.701, "highest_NQR_line_MHz": 0.15}, "Rb": {"Vzz_1e21_V_per_m2": -1.8, "asymmetry": 0.2, "isotope": "87Rb", "quadrupole_coupling_size_MHz": 5.81, "highest_NQR_line_MHz": 2.93}, "Cu": {"Vzz_1e21_V_per_m2": -10.8, "asymmetry": 0.12, "Vzz_axis": "towards a neighbouring P", "isotope": "63Cu", "quadrupole_coupling_size_MHz": 57.5, "highest_NQR_line_MHz": 28.8}, "P1": {"Vzz_1e21_V_per_m2": -0.54, "asymmetry": 0.07}, "P2": {"Vzz_1e21_V_per_m2": 1.33, "asymmetry": 0.11}}}, "structure": {"cell": {"a": 6.276, "b": 6.136, "c": 6.919, "beta": 111.01}, "sites": [["Cs", "1a", 0, 0, 0], ["Cs", "1a", 0.3501, 0, 0.6751], ["Cs", "1b", 0.0841, 0.5, 0.3435], ["Rb", "1b", 0.743, 0.5, 0.666], ["Cu", "2c", 0.543, 0.2475, 0.1769], ["P", "1a", 0.7428, 0, 0.403], ["P", "1b", 0.3585, 0.5, 0.9478]], "relaxed_in": "r²SCAN+rVV10", "starting_structure": "a calculated one from the Open Quantum Materials Database"}, "ground_state": {"method": "r²SCAN+rVV10", "program": "dft", "energy_above_hull_meV_per_atom": 4, "magnetic_order": "none"}, "notes_on_the_results": {"notes": ["Among the atoms of Cu, Vzz lies along 2 different directions.", "By Löwdin's projections, Cu's d orbitals hold 9.75 electrons, and dxy + dx²−y² − (dxz + dyz)/2 − dz² is +0.14, with z along the axis of Vzz. These counts move charge from anions to cations, so they compare only between sites with like neighbours, and to about 0.03 electron. A positive imbalance makes Vzz more positive, but uneven p orbitals, which aren't counted, often outweigh it.", "The remaining notes are on the crystal's structure and ground state.", "At its size, the gap in r²SCAN+rVV10 is typically 20 to 40% too narrow, by our tests, and can be under half the real one."]}, "run_times": {"this_property": ["r²SCAN+rVV10 single point with electric field gradients (8 atoms, 150 k-points): 50 s on 4 vCPUs (Intel Xeon).", "r²SCAN+rVV10 single point (8 atoms, 150 k-points): 27 s on 4 vCPUs (AMD EPYC).", "Together these used 5.1 vCPU-minutes."]}}